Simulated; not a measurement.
{"formula": "SrIrGe2", "space_group": "Cmcm", "property": "relaxed structure and formation energy", "method": {"name": "r²SCAN", "program": "dft", "known_error": "On alloys and other crystals with few anions or none in our tests, it missed measured formation enthalpies by 0.05 eV per atom and volumes by 1.5% on average. Its competing phases and elements may have used any of our builds. Put on one zero, their energies agreed within 0.13 meV per atom in nine of ten, but about one magnetic run in fifty ended in another state."}, "notes": ["A learned potential took the relaxation's first steps, and DFT finished it. No distortion of lower symmetry was looked for, except any that an order of spins or orbitals brings, so the crystal may be unstable against one.", "The values with spin–orbit coupling rest on a further run, with no atom moved. All the others leave it out.", "The hull is built from a list of measured and predicted phases of these elements, in the same method. Most of those were relaxed by a learned potential and then loosely by DFT, which in a few left the potential's cell as it was.", "In our tests the cohesive energies of 22 transition metals missed by 0.4 eV per atom on average, and a compound carries its elements' errors in proportion.", "The states at the Fermi level are averaged over about 0.1 eV.", "The formation energy is relative to fcc Sr (ferromagnetic in r²SCAN, unlike the real metal; the moments lower that metal by about 8 meV per Sr atom), fcc Ir and diamond Ge."], "values": {"formation_energy_eV_per_atom": -0.603, "energy_above_hull_meV_per_atom": 63, "cohesive_energy_eV_per_atom": 4.77, "band_gap_eV": 0.0, "states_at_fermi_level_per_eV_per_atom": 0.4, "unenhanced_sommerfeld_coefficient_mJ_per_K2_per_mol_of_atoms": 0.94, "density_g_per_cm3": 8.36, "volume_Å3_per_atom": 21.12, "magnetic_order": "none", "formation_energy_with_spin_orbit_eV_per_atom": -0.596, "band_gap_with_spin_orbit_eV": 0.0, "states_at_fermi_level_with_spin_orbit_per_eV_per_atom": 0.42, "dimensions_of_bonding": 3, "is_polar": false, "nearest_neighbours_Å": {"Ir–Ge": 2.55, "Sr–Ir": 3.19}, "neighbours": {"Sr": "3 Ir (1 at 3.19 and 2 at 3.34 Å), 10 Ge (4 at 3.20, 2 at 3.50 and 4 at 3.62 Å) and 2 Sr at 3.81 Å", "Ir": "6 Ge at 2.55 Å and 3 Sr (1 at 3.19 and 2 at 3.34 Å)", "Ge": "3 Ir at 2.55 Å, 3 Ge (1 at 2.84 and 2 at 2.91 Å) and 5 Sr (2 at 3.20, 1 at 3.50 and 2 at 3.62 Å)"}, "lowest_mixture_of_other_formulas": [{"formula": "SrIr2Ge2", "space_group": "I4/mmm", "share_of_atoms": 0.625, "formation_energy_eV_per_atom": -0.721, "structure_is_from": "the Materials Project"}, {"formula": "SrGe2", "space_group": "P-3m1", "share_of_atoms": 0.375, "formation_energy_eV_per_atom": -0.572, "structure_is_from": "the Materials Project"}], "energy_above_that_mixture_meV_per_atom": 63}, "structure": {"cell": {"a": 4.078, "b": 11.66, "c": 7.106}, "sites": [["Sr", "4c", 0, 0.0591, 0.25], ["Ir", "4c", 0, 0.7858, 0.25], ["Ge", "8f", 0, 0.3336, 0.0502]], "relaxed_in": "r²SCAN", "before_relaxation": {"source": "a calculated one from the Alexandria database", "space_group": "Cmcm", "cell": {"a": 4.114, "b": 11.616, "c": 7.207}, "sites": [["Sr", "4c", 0, 0.0598, 0.25], ["Ir", "4c", 0, 0.7849, 0.25], ["Ge", "8f", 0, 0.3354, 0.0507]]}}, "notes_on_the_results": {"notes": ["Another structure of this formula, one from Alexandria in space group Cmcm too but with its atoms arranged differently, lies 53 meV per atom below the crystal. That structure has a formation energy of −0.655 eV per atom and 21.3 Å³ per atom, and is listed with 8 atoms in its primitive cell. On its own mesh of k-points, that structure's gap is zero in r²SCAN.", "No lower state came from starting with parallel or opposed spins."]}, "run_times": {"relaxation_and_ground_state": ["The learned potential PET-MAD, first guess at the structure, which DFT may not use (8 atoms): 12 s on 4 vCPUs (AMD EPYC).", "r²SCAN single point, 8 runs (8 atoms): from 8 s (225 k-points, light settings) to 16 s (225 k-points, spin-polarised, light settings) on 4 vCPUs, summing to 95 s.", "r²SCAN single point, 4 runs (16 atoms, spin-polarised, light settings): from 9 s (120 k-points) to 21 s (150 k-points) on 16 vCPUs (AMD EPYC), summing to 52 s.", "r²SCAN relaxation, 2 runs (8 atoms): 9 s (240 k-points, 5 steps) and 14 s (540 k-points, 4 steps) on 16 vCPUs (AMD EPYC).", "r²SCAN single point with band energies (8 atoms, 300 k-points, bands at 244 k-points): 9 s on 16 vCPUs (AMD EPYC).", "r²SCAN single point with density of states (8 atoms, 108 k-points, 864-point k-mesh for the density of states): 19 s on 4 vCPUs (AMD EPYC).", "r²SCAN+SOC single point with density of states (8 atoms, 108 k-points, 864-point k-mesh for the density of states): 23 s on 16 vCPUs (AMD EPYC).", "Together these used 37 vCPU-minutes."]}}